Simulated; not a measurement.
{"formula": "GdZnSn2", "space_group": "P4/nmm", "property": "surface energy and work function", "of": {"face": "(1 1 2)", "termination": "Sn, with Gd2Zn2Sn2 at 0.39 Å beneath it as cut"}, "method": {"name": "r²SCAN on a slab", "program": "dft", "known_error": "In our r²SCAN tests on four faces of Fe and Ni, work functions were 0.25 to 1.0 eV too low, and Fe's mean surface energy matched measurement; other magnets' are untested."}, "notes": ["The slab was started in the crystal's magnetic order, and no other was tried at the face.", "The surface stress is rough: in our test on one face of a metal, it went from 0.8 to 1.9 N/m with the mesh and the thickness.", "The moments are sizes, for each element's outermost atoms, however deep those lie. Each is within a sphere whose radius is about 0.4 of its atom's shortest bond, so a change in that bond at the face changes the value by that alone.", "The slab is bare and stoichiometric. A learned potential (PET-OMat, with Tb for Gd) chose its cut and starting positions, from which r²SCAN relaxed it. A reconstruction may have been missed, and no other thickness was tried.", "The values leave out spin–orbit coupling.", "The remaining notes are on the crystal's structure and ground state.", "r²SCAN puts grey tin, the reference for Sn, about 0.1 eV per atom too far below white tin, the metal (against the real difference in Mehl et al., arXiv:2010.07168). So a metal's formation energy can be about 0.1 eV too high for each Sn atom, as our fit to measured intermetallics also finds, with a wide scatter. That changes its energy above the hull only where elemental Sn is a competing phase.", "r²SCAN can choose the wrong magnetic order in a metal."], "structure": {"origin_choice": 2, "cell": {"a": 4.356, "c": 9.943}, "sites": [["Gd", "2c", 0.25, 0.25, 0.2481], ["Zn", "2a", 0.75, 0.25, 0], ["Sn", "2b", 0.75, 0.25, 0.5], ["Sn", "2c", 0.25, 0.25, 0.825]], "relaxed_in": "r²SCAN", "starting_structure": "a calculated one from the Open Quantum Materials Database", "slab": {"atoms": 32, "thickness_A": 10.5, "surface_cell": {"a": 6.15, "b": 11.7, "gamma": 90.0}}}, "values": {"surface_energy_J_per_m2": 0.81, "work_function_eV": 3.97, "tensile_surface_stress_averaged_over_directions_N_per_m": 1.1, "outer_atoms_move_out_from_slab_middle_A": {"Sn": 0.08}, "moment_within_spheres_of_topmost_atoms_μB": {"Gd": 7.15}, "their_moment_within_spheres_in_the_crystal_μB": {"Gd": 7.16}}, "ground_state": {"method": "r²SCAN", "program": "dft", "energy_above_hull_meV_per_atom": 23, "magnetic_order": "antiferromagnetic"}, "notes_on_the_results": {"notes": ["The cut breaks 11.1 Gd–Sn (3.17 to 3.32 Å), 5.6 Gd–Zn (3.29 Å), 5.6 Zn–Sn (2.79 Å), 2.8 Sn–Sn (3.08 Å) and 2.8 Zn–Zn (3.08 Å) bonds per nm², for the two new faces together."]}, "run_times": {"this_property": ["The learned potential PET-OMat, first guess at the structure, which DFT may not use (16 atoms): 8 s on 4 vCPUs (AMD EPYC).", "The learned potential PET-OMat, screening and relaxations of candidate slabs, 4 runs (at most 96 atoms): from 31 s (1 face) to 3.3 min (12 faces) on 16 vCPUs, summing to 6.4 min.", "r²SCAN relaxation in a fixed cell, 4 runs (spin-polarised, cell with vacuum): from 57 s (32 atoms, 36 k-points, 4 steps) to 3.6 min (32 atoms, 36 k-points, 7 steps) on 16 vCPUs (AMD EPYC), summing to 9.8 min.", "r²SCAN single point, 7 runs (spin-polarised): from 25 s (16 atoms, 567 k-points) to 2.9 min (48 atoms, 42 k-points, cell with vacuum) on 16 vCPUs (AMD EPYC), summing to 11 min.", "Together these used 7.2 vCPU-hours.", "These runs were for 4 cuts of its faces together."]}}